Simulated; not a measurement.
{"formula": "Sm3Ga5O12", "space_group": "Ia-3d", "property": "lattice thermal conductivity", "of": {"temperature_K": 300}, "method": {"name": "the phonons' Boltzmann equation with three-phonon, four-phonon and isotope scattering, and wave-like tunnelling between branches, on forces from r²SCAN", "program": "Our DFT code, phono3py 4.13 and FourPhonon 1.3, with our own scripts for the force constants", "known_error": "Our test against measurement left out runs that failed such a check."}, "notes": ["The crystal is taken as perfectly ordered, and any mixing of its elements on one kind of site, as in a solid solution, would usually lower the conductivity, and greatly if their masses differ widely.", "The 4f levels of Sm, which scatter phonons and hold heat in a real crystal, are left out.", "An element's sites are numbered in the order in which the structure lists them.", "Wavevectors q are in the reciprocal axes of the conventional cell.", "Our tests of these vibrations against measurement had no crystal with a partly filled 4f shell in the core.", "The remaining notes are on the crystal's structure and ground state.", "Sm is calculated as trivalent, with its 4f electrons held in the core, so their moment and levels are left out. Its PAW file is pslibrary's, regenerated with an added f projector that was set by agreement with VASP.", "Sm's empty 4f level may really lie below the conduction band, and narrow the gap.", "The gap in r²SCAN is usually too narrow, unless a real 4f level lies inside it."], "caution": "Some of these results are doubtful; see the notes after them.", "values": {"conductivity_W_per_m_K": null}, "structure": {"cell": {"a": 12.428}, "sites": [["Sm", "24c", 0.125, 0, 0.25], ["Ga", "16a", 0, 0, 0], ["Ga", "24d", 0.375, 0, 0.25], ["O", "96h", 0.0293, 0.0533, 0.6489]], "relaxed_in": "r²SCAN", "starting_structure": "a calculated one from the Materials Project"}, "ground_state": {"method": "r²SCAN", "program": "our DFT code", "energy_above_hull_meV_per_atom": 0, "magnetic_order_without_4f_moments": "none"}, "notes_on_the_results": {"notes": ["The conductivity isn't settled, since the mesh of phonons is too coarse for it.", "The solution itself came to 7.15 W/(m K), as a mean over directions. That and the figures below may be far off, and count as no values. The force constants were fitted to the forces in 18 randomly displaced supercells, with Born charges found by perturbation theory in our DFT code with r²SCAN.", "The heat capacity is 2.66 MJ/(m³ K). In displacements as large as classical thermal motion's, the cubic forces are 15% of the harmonic ones. The strongest bonds set that figure, which says little of a loosely held atom. Over all the modes, most of which carry little heat, the phonons' widths are on average 1.8% of their frequencies. Four-phonon collisions make 3% of the scattering of those that carry the heat.", "Half of the heat is carried by phonons below 46 cm⁻¹, and nine tenths below 85, in a spectrum that reaches 727. Half is carried by free paths of over 230 nm, in modes that hold 0.16% of the heat capacity. Half is carried by phonons that are faster than 3.4 km/s, and half by those that live longer than 41 ps. These medians follow whichever modes still carry the heat, so more scattering can raise them.", "By frequency, 33% of the heat is carried below 40 cm⁻¹, and from there, in steps of 20 cm⁻¹, the shares are 45, 8, 6, 1, 2 and 1%, with 4% above 160. By branch, counted from the lowest at each wavevector, the first 6 carry 20, 40, 25, 4, 1 and 0%, and the other 234 together 10%.", "These are the 8 modes with the largest shares of the heat on this mesh of 125 wavevectors, each with its number of equivalent wavevectors, its frequency, speed and lifetime, and their joint share: branch 2 at q = (1/5, 1/5, 0), ×12, 27 cm⁻¹, 3.5 km/s, 170 ps, 23.9%; branch 3 at q = (1/5, 1/5, 0), ×12, 49 cm⁻¹, 6.3 km/s, 46 ps, 20.8%; branch 1 at q = (2/5, 1/5, 1/5), ×24, 45 cm⁻¹, 3.2 km/s, 40 ps, 7.0%; branch 2 at q = (2/5, 1/5, 1/5), ×24, 45 cm⁻¹, 3.2 km/s, 32 ps, 5.8%; branch 2 at q = (2/5, 0, 0), ×6, 37 cm⁻¹, 3.3 km/s, 82 ps, 4.3%; branch 1 at q = (2/5, 0, 0), ×6, 37 cm⁻¹, 3.3 km/s, 82 ps, 4.3%; branch 1 at q = (3/5, 1/5, 0), ×24, 57 cm⁻¹, 2.9 km/s, 29 ps, 3.6%; branch 4 at q = (2/5, 1/5, 1/5), ×24, 81 cm⁻¹, 4.0 km/s, 11 ps, 3.0%. The modes nearest Γ also stand for the longer waves that the mesh misses, so their shares, and those of the lowest frequencies, depend on the mesh.", "It would be 3% higher without four-phonon scattering, 9% higher with one isotope of each element, and the same by relaxation times. Tunnelling between modes gives 11% of it, or 0.77 W/(m K), which is left out of the shares of the heat above. Our own correction for the longest sound waves, which phono3py's mesh samples poorly, gives 21% of the conductivity. In grains of 100 nm, whose walls scatter every phonon, it is 3.18 W/(m K), or 44% as much. That includes 0.77 W/(m K) of tunnelling, which was calculated again with the walls' scattering added to the modes' widths. Of the heat in those grains, tunnelling aside, half is carried below 57 cm⁻¹ and nine tenths below 168, and the lowest three branches carry 63%. Tunnelling isn't calculated again for the mean values without four-phonon scattering and with one isotope of each element, but is held at 0.77 W/(m K).", "By the fitted force constants, the lowest optical mode at Γ is 86 cm⁻¹, with 80% of its kinetic energy on Sm and 13% on Ga (12% on Ga1); and the lowest mode of the waves that double the cell, at N, is 63 cm⁻¹, moving the atoms mostly across the wavevector, with 57% of its kinetic energy on Sm, 29% on Ga (16% on Ga2 and 13% on Ga1) and 14% on O. A mode can be low because its atoms are heavy, so these shares needn't show which atom is held most loosely.", "A separate calculation of its harmonic spectrum, by frozen waves, found no imaginary mode at its own wavevectors."]}, "run_times": {"this_property": ["Drawing of randomly displaced supercells: 6 s on 4 vCPUs (AMD EPYC).", "Our DFT code, r²SCAN single point, 22 runs: from 24 s (240 atoms, 2 k-points) to 4.9 min (400 atoms, 2 k-points) on 16 vCPUs, summing to 31 min.", "Our DFT code, r²SCAN DFPT permittivity and Born charges with their ground state (80 atoms, 3×3×3 k-mesh): 5.4 min on 16 vCPUs (AMD EPYC).", "phono3py and FourPhonon, phonon Boltzmann transport with three-phonon scattering and randomly sampled four-phonon processes, after a fit of force constants to given forces (80 atoms, 125 three-phonon q-points): 11 min on 32 vCPUs (AMD EPYC).", "Together these used 16 vCPU-hours."]}}